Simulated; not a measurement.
{"formula": "CuSiO3", "space_group": "R-3", "property": "relaxed structure and formation energy", "method": {"name": "r²SCAN", "program": "dft", "known_error": "On oxides and halides in our tests, it missed measured formation enthalpies by 0.07 eV per atom and volumes by 1% on average. Its competing phases and elements may have used one too. Put on one zero, their energies agreed within 0.13 meV per atom in nine of ten, but about one magnetic run in fifty ended in another state."}, "notes": ["A learned potential took the relaxation's first steps, and DFT finished it. No distortion of lower symmetry was looked for, except any that an order of spins or orbitals brings, so the crystal may be unstable against one.", "The hull is built from a list of measured and predicted phases of these elements, in the same method. Most of those were relaxed by a learned potential and then loosely by DFT, which in a few left the potential's cell as it was.", "In our tests the cohesive energies of 22 transition metals missed by 0.4 eV per atom on average, and a compound carries its elements' errors in proportion.", "A label such as O1 counts that element's sites, in the structure's order.", "The formation energy is relative to fcc Cu, diamond Si and O₂ molecules.", "Its gap is called direct or indirect in the zone of the magnetic cell, which is twice as large as the crystal's primitive cell and folds its bands.", "r²SCAN can choose the wrong magnetic order, or give one to a crystal that really has none."], "caution": "Some of these results are doubtful; see the notes after them.", "values": {"formation_energy_eV_per_atom": -2.071, "energy_above_hull_meV_per_atom": 50, "cohesive_energy_eV_per_atom": 5.49, "band_gap_eV": 1.84, "gap_is_direct": true, "least_direct_gap_eV": 1.84, "density_g_per_cm3": 2.98, "volume_Å3_per_atom": 15.56, "magnetic_order": "antiferromagnetic", "kind_of_order_is_decided_in_this_method": true, "net_moment_μB_per_formula_unit": 0.0, "dimensions_of_bonding": 3, "is_polar": false, "nearest_neighbours_Å": {"Si–O": 1.62, "Cu–O": 1.91}, "neighbours": {"Cu": "4 O (1 at 1.91, 2 at 1.92 and 1 at 1.94 Å) [CuO₄ square, angles 82 to 96°]", "Si": "4 O (1 at 1.62 and 3 at 1.63 Å) [SiO₄ tetrahedron]", "O1": "1 Si at 1.63 Å and 2 Cu at 1.91 and 1.92 Å", "O2": "1 Si at 1.62 Å and 2 Cu at 1.92 and 1.94 Å", "O3": "2 Si at 1.63 Å (129° apart)"}, "shortest_distances_of_other_pairs_Å": {"Cu–Cu": 2.92, "Si–Si": 2.94, "Cu–Si": 3.08}, "lowest_mixture_of_other_formulas": [{"formula": "SiO2", "space_group": "P3_221", "share_of_atoms": 0.6, "formation_energy_eV_per_atom": -3.021, "structure_is_from": "the Materials Project"}, {"formula": "CuO", "space_group": "C2/c", "share_of_atoms": 0.4, "formation_energy_eV_per_atom": -0.771, "structure_is_from": "the Materials Project"}], "energy_above_that_mixture_meV_per_atom": 50}, "measured": ["Measured at an unlisted temperature: a = 14.427 Å and c = 7.741 Å (Breuer et al., Zeitschrift für Kristallographie 187, 15, 1989; COD 8104302). The relaxed volume is 0.4% larger. In the measured cell, the relaxed fractional coordinates put every atom within 0.05 Å of its measured place.", "Measured: band gap 3.52 eV (dehydrated dioptase, powder, 300 K, UV-VIS reflectance).", "Measured: volume 15.50 Å³/atom (diffraction)."], "structure": {"cell": {"a": 14.459, "c": 7.736}, "sites": [["Cu", "18f", 0.0102, 0.4089, 0.4448], ["Si", "18f", 0.0423, 0.825, 0.5372], ["O", "18f", 0.0166, 0.7173, 0.4304], ["O", "18f", 0.0573, 0.5543, 0.375], ["O", "18f", 0.0707, 0.1817, 0.4155]], "relaxed_in": "r²SCAN", "before_relaxation": {"source": "a measured one from the Crystallography Open Database", "space_group": "R-3", "cell": {"a": 14.427, "c": 7.741}, "sites": [["Cu", "18f", 0.0103, 0.4095, 0.4436], ["Si", "18f", 0.0393, 0.8239, 0.5384], ["O", "18f", 0.0134, 0.7156, 0.4325], ["O", "18f", 0.0599, 0.5564, 0.3755], ["O", "18f", 0.0728, 0.181, 0.4146]]}}, "notes_on_the_results": {"notes": ["Through its 4 O, Cu shares an edge with 1 Cu, and corners with 2 Cu (Cu–O–Cu 109°) and 4 Si. Through its 4 O, Si shares corners with 4 Cu and 2 Si (Si–O–Si 129°).", "Another structure of this formula, one from the Materials Project in space group Pmma, lies 6 meV per atom above the crystal.", "The relaxed crystal is itself among the listed phases, and the Materials Project or the COD lists a sample in its space group.", "Without a U, the gap in r²SCAN of a compound with moments on an open d shell can be several times too narrow."]}, "run_times": {"relaxation_and_ground_state": ["The learned potential PET-MAD, first guess at the structure, which DFT may not use (30 atoms): 11 s on 4 vCPUs (AMD EPYC).", "r²SCAN single point, 17 runs (spin-polarised): from 7 s (30 atoms, 3×3×3 k-mesh, light settings) to 37 s (60 atoms, 54 k-points) on 16 vCPUs (AMD EPYC), summing to 5.2 min.", "r²SCAN single point (30 atoms, 3×3×3 k-mesh, light settings): 8 s on 4 vCPUs (AMD EPYC).", "r²SCAN relaxation, 2 runs (spin-polarised, 5 steps): 20 s (30 atoms, 54 k-points) and 32 s (60 atoms, 3×3×3 k-mesh) on 16 vCPUs (AMD EPYC).", "r²SCAN single point with band energies, 2 runs (60 atoms, 54 k-points, spin-polarised): 39 s (bands at 3 k-points) and 90 s (bands at 39 k-points) on 16 vCPUs (AMD EPYC).", "Together these used 2.2 vCPU-hours."]}}